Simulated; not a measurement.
{"step": "Ir(cyclo[CH2CH2CHCHCH2CHCHCH])* → Ir* + cyclo[CH2CH2CHCHCH2CHCHCH]*", "face": "Ir(100)", "about": "Part of a network of reactions for the thermal atomic layer deposition of Ir on itself. The slab was cut from the crystal at rev-vdW-DF2's lattice (a = 3.859 Å), and is 7.7 Å thick, with its lowest 60% of atoms held. In rev-vdW-DF2 its surface energy is 22% above that of the lowest face that was tried, (111). In rev-vdW-DF2's tests of this slab with Cl, CO and an adatom, a finer k-mesh than the energies' moved an energy of adsorption by up to 0.009 eV (0.5%), a wider cell (where the site was the same) by 0.02 eV (0.9%), and more held layers by 0.06 eV (3.3%), where the percentages are of those energies' mean size. This face is as it was cut. A real clean Ir(100) takes on a denser, nearly hexagonal top layer, which many adsorbates undo, and which wasn't calculated.", "method": "Plane-wave PAW DFT in our DFT code. rev-vdW-DF2 made the structures and vibrations, from starts that learned potentials proposed, and r²SCAN+rVV10, optB88-vdW and RPBE are single points on those structures. optB88-vdW is close kin to rev-vdW-DF2, so their agreement shows little, and RPBE has no dispersion, so it binds large fragments too weakly. A star marks what is adsorbed. Each fragment is alone in its cell on a clean face, where a film that grows is crowded and rough. Energies are electronic, with no zero-point energy unless they say so. The slab is Ir80, with its lowest 48 atoms held, in a cell of 1.19 nm² by 27.5 Å, with a dipole correction. Its k-mesh is 2×2 shifted for structures and 3×3 shifted for energies, which are extrapolated from a Gaussian smearing of 0.2 eV. Each energy had a search for lower electronic states. rev-vdW-DF2's also tested for a magnet, and the other methods have spin only where it found one. Wavenumbers are with the slab held still, so by the reduced mass the stretch of a bond to one of its atoms is too low, by up to about half where that atom is much the lighter. Reactants and products are each at their lowest found, and apart, from runs that aren't among those timed here. Atoms count as bonded within 1.22 times the sum of their covalent radii plus 0.1 Å, and hollows of different stacking aren't told apart.", "search": "The learned potential PET-MAD began 32 scans, and refined the lowest. Another learned potential climbed from 32 copies of the lowest tops. DFT tried 1 of the lowest paths, and a lower one may exist. Moves between sites and conformers are taken to be faster than the step. One calculator jumped between all these structures, which is the likely cause of any warning on its trajectory's energy.", "known_errors": ["Against 15 barriers of small molecules on Ru, Rh, Ir and NiAl, derived from measurements (three are those of functionals that match molecular beams, one of them RPBE), the mean absolute error was 0.41 eV (46% of the mean size) in rev-vdW-DF2, 0.50 (55%) in r²SCAN+rVV10, 0.35 (39%) in optB88-vdW and 0.16 (18%) in RPBE. On average rev-vdW-DF2 put the 7 from the gas 0.56 eV (77%) too low, the 5 splittings on the surface 0.29 eV (31%) too low and the 3 recombinations 0.28 eV (22%) too high. In rev-vdW-DF2, 29 differences between them of over 0.2 eV (0.87 on average) were 58% off, and 86% had the right sign. So rev-vdW-DF2 missed our pass mark (0.2 eV and 25%, with differences under 50% off and 85% right in sign). RPBE met it. Trends between faces are barely tested. No measured case had a halogen, a precursor or a large ligand, or was on Mo or a silicide.", "In all 26 whole reactions that were checked against tabulated enthalpies (of metal halides, carbonyls and RuO₄), all four methods put the way from the gaseous precursor to the film too far uphill, by a mean 1.6 to 1.9 eV a molecule (47% to 57% of the mean size). Their spread doesn't show this error, and how it's shared among the steps is unknown.", "A random 162 steps were searched again on PET-MAD alone, about three times as hard and from another seed. In rev-vdW-DF2 its top was over 0.1 eV lower (about 14% of a typical barrier) in 24, and that much higher in 11. Only 10 of the lower ones were converged saddles that lead to the products, and those were at most 0.5 eV lower.", "As a test of the program alone, VASP made r²SCAN+rVV10 single points on the same structures for 1099 steps of smaller fragments without spin. Its barriers differed from our DFT code's by a mean 0.004 eV (0.6% of their mean size), and by at most 0.03."], "outcome": "The top is a saddle that was converged on DFT's forces, with a negative curvature along its mode. DFT relaxations from its two sides gave the structures before and after it. Those could stop at 0.05 eV/Å, so either may be a shelf and no true minimum. It's the highest point of a path of several stages, not all of which DFT followed. The reactants are still whole on both sides of this saddle, so it only changes how they're bound. A further search went on from there towards the products, and its top lies 0.05 eV lower in rev-vdW-DF2.", "top_above_the_reactants_eV": {"rev-vdW-DF2": 1.08, "r²SCAN+rVV10": 1.09, "optB88-vdW": 1.04, "RPBE": 1.43, "range": "0.39 eV, 34% of their mean size (0.05 eV without RPBE)"}, "reaction_energy_eV": {"rev-vdW-DF2": -0.16, "r²SCAN+rVV10": -0.24, "optB88-vdW": -0.14, "RPBE": 0.48, "range": "0.72 eV, 282% of their mean size (0.10 eV without RPBE)", "signs": "differ, but only by RPBE's"}, "rates": {"about": "By transition-state theory, at kT/h over the highest in free energy of the top and the two sides, with no tunnelling, diffusion or count of equivalent paths. Where two fragments meet, a constant is per site, and is to be multiplied by both coverages. The adsorbate's atoms vibrate harmonically on a rigid slab, with imaginary modes and those under 50 cm⁻¹ raised to that, which understates the entropy of what is loosely bound.", "°C": [200, 300, 400], "forward": {"rev-vdW-DF2_zero_point_change_to_the_top_eV": -0.1, "rev-vdW-DF2_prefactor_over_the_top_at_300_°C_per_s": "1.0e+12", "log10_rate_constant_per_s": {"rev-vdW-DF2": [1.5, 3.4, 4.7], "r²SCAN+rVV10": [1.3, 3.2, 4.5], "optB88-vdW": [1.9, 3.7, 5.0], "RPBE": [-2.2, 0.3, 2.0], "range": [4.1, 3.4, 3.0], "range_without_RPBE": [0.6, 0.5, 0.5]}}, "backward": {"rev-vdW-DF2_zero_point_change_to_the_top_eV": -0.06, "rev-vdW-DF2_prefactor_over_the_top_at_300_°C_per_s": "9.2e+12", "log10_rate_constant_per_s": {"rev-vdW-DF2": [0.3, 2.6, 4.2], "r²SCAN+rVV10": [-0.7, 1.8, 3.5], "optB88-vdW": [1.0, 3.1, 4.6], "RPBE": [3.4, 5.1, 6.3], "range": [4.1, 3.3, 2.8], "range_without_RPBE": [1.7, 1.3, 1.1]}}}, "in_rev-vdW-DF2": {"apart": {"Ir(cyclo[CH2CH2CHCHCH2CHCHCH])*": "Ir to 4 Ir", "Ir*": "Ir to 4 Ir", "cyclo[CH2CH2CHCHCH2CHCHCH]*": "C to 1 Ir (×5)"}, "along_the_path": {"before": {"eV_against_the_top_on_the_structures_mesh": -0.83, "parting_Ir1–C19_Å": 2.15, "bonded": "Ir to 4 Ir; C to 1 Ir (×2)"}, "top": {"eV_against_the_top_on_the_structures_mesh": 0.0, "parting_Ir1–C19_Å": 2.09, "bonded": "Ir to 4 Ir; C to 1 Ir (×2)"}, "after": {"eV_against_the_top_on_the_structures_mesh": -0.85, "parting_Ir1–C19_Å": 2.09, "bonded": "Ir to 4 Ir; C to 1 Ir (×4)"}}, "at_the_top": {"bonds_to_the_slab_Å": {"Ir1–Ir(s)": [2.5, 2.52, 2.56, 2.69], "C2–Ir(s)": [2.2], "C4–Ir(s)": [2.19]}, "own_bonds_Å": {"C2–C4": 1.5, "C4–C6": 1.54, "C6–C9": 1.5, "C9–C11": 1.35, "C11–C13": 1.5, "C13–C16": 1.54, "Ir1–C19": 2.09, "C2–C19": 1.51, "C16–C19": 1.53}, "bader_charge_e": -0.01, "bader_charges_e": {"Ir1": 0.08, "C2": -0.1, "C4": -0.09, "C6": 0.05, "C9": -0.06, "C11": -0.06, "C13": 0.04, "C16": 0.06, "C19": -0.13}, "work_function_eV": {"clean": 5.81, "with_it": 4.52}, "d_band_centre_of_the_bonded_atoms_when_clean_eV": -2.02, "largest_move_of_a_slab_atom_Å": 0.21, "wavenumbers_cm-1": "55i 65 85 96 107 135 152 164 217 256 283 327 381 418 456 518 547 623 658 699 748 788 822 848 876 896 938 942 982 995 1009 1025 1092 1130 1168 1172 1196 1212 1224 1256 1288 1300 1320 1334 1366 1415 1419 1452 1589 2773 2777 2900 2907 2911 2923 2933 2949 2966 2981 3035", "structure_Å": "Ir1 0.00 0.00 1.70; C2 -1.96 -1.89 2.20; H3 -1.90 -3.00 2.15; C4 -3.39 -1.46 2.20; H5 -4.04 -2.32 2.45; C6 -3.83 -0.27 3.06; H7 -3.76 -0.58 4.12; H8 -4.90 -0.09 2.86; C9 -3.09 1.02 2.87; H10 -3.58 1.75 2.20; C11 -1.95 1.44 3.46; H12 -1.60 2.45 3.20; C13 -1.19 0.75 4.56; H14 -0.16 1.14 4.56; H15 -1.62 1.04 5.53; C16 -1.12 -0.79 4.47; H17 -0.31 -1.13 5.13; H18 -2.04 -1.25 4.87; C19 -0.84 -1.34 3.06; H20 -0.06 -2.12 3.11; Ir(s) -1.21 1.47 0.05; Ir(s) -1.32 -1.45 0.14; Ir(s) 1.54 1.46 0.05; Ir(s) 1.50 -1.29 0.08; Ir(s) -3.96 -1.33 0.08"}}, "run_times": ["a search for a fragment's poses with the learned potential PET-MAD (100 atoms): 650 s on 16 vCPUs (AMD EPYC).", "a search for a step's saddles with the learned potential PET-MAD, 2 runs (100 atoms): 1,376 to 1,883 s each on 16 vCPUs (AMD EPYC).", "rev-vdW-DF2 search for a saddle and its ends in our DFT code, with the learned potential PET-MAD choosing the steps, 2 runs (100 atoms): 1,627 to 2,234 s each on 16 vCPUs (Intel Xeon).", "rev-vdW-DF2 relaxation of a slab in our DFT code (80 atoms): 58 s on 16 vCPUs (Intel Xeon).", "rev-vdW-DF2 single point on a slab in our DFT code, with a search for lower electronic states, 3 runs (80 to 100 atoms): 70 to 1,030 s each on 16 vCPUs (AMD EPYC, Intel Xeon).", "r²SCAN+rVV10 single point on a slab in our DFT code, with a search for lower electronic states, 2 runs (80 to 100 atoms): 261 to 362 s each on 16 vCPUs (AMD EPYC, Intel Xeon).", "optB88-vdW single point on a slab in our DFT code, with a search for lower electronic states, 2 runs (80 to 100 atoms): 65 to 155 s each on 16 vCPUs (AMD EPYC, Intel Xeon).", "RPBE single point on a slab in our DFT code, with a search for lower electronic states, 2 runs (80 to 100 atoms): 49 to 125 s each on 16 vCPUs (AMD EPYC, Intel Xeon).", "searches for saddles and their ends with a learned potential, and not DFT (100 atoms): 24 s on one shared H100.", "rev-vdW-DF2 force constants of an adsorbate by finite differences in our DFT code, 4 runs (100 atoms): 1,312 to 1,591 s each on 16 vCPUs (AMD EPYC, Intel Xeon)."]}